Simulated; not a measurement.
{"formula": "RhPTe", "space_group": "Pbca", "property": "effective masses", "method": {"name": "r²SCAN without spin–orbit coupling or phonons, as the bare bands' conductivity masses, averaged over each edge's carriers at 300 K", "program": "The DFT code and BoltzTraP2 26.3.1", "known_error": "We have no test on the edges of a gap that may lie between d levels, whose masses depend strongly on the functional."}, "notes": ["A carrier's mass is the harmonic mean over directions.", "The distance to the next band is the least at one k-point, among the states within 0.1 eV of the edge.", "Coordinates of k are in the reciprocal axes of the conventional cell."], "caution": "The crystal's structure or ground state is in some doubt; see the notes after the results.", "structure": {"cell": {"a": 6.067, "b": 6.173, "c": 12.196}, "sites": [["Rh", "8c", 0.0211, 0.1771, 0.1145], ["P", "8c", 0.1272, 0.6769, 0.5632], ["Te", "8c", 0.1165, 0.0725, 0.3258]], "relaxed_in": "r²SCAN", "starting_structure": "a calculated one from the Alexandria database"}, "values": {"electron_mass_mₑ": 1.1, "electron_masses_by_direction_mₑ": {"along b": 0.57, "along c": 1.8, "along a": 2.0}, "electron_density_of_states_mass_mₑ": 1.6, "effective_density_of_conduction_states_at_300_K_per_cm3": 5.2e+19, "conduction_bottom_at": "Γ", "distance_to_the_next_conduction_band_eV": 0.08, "hole_mass_mₑ": 0.48, "hole_masses_by_direction_mₑ": {"along b": 0.28, "along c": 0.67, "along a": 0.89}, "hole_density_of_states_mass_mₑ": 1.2, "effective_density_of_valence_states_at_300_K_per_cm3": 3.3e+19, "valence_top_at": "near k = (0, 0.36, 0.21)", "distance_to_the_next_valence_band_eV": 0.1}, "ground_state": {"method": "r²SCAN", "program": "dft", "energy_above_hull_meV_per_atom": 0, "magnetic_order": "none"}, "notes_on_the_results": {"notes": ["The remaining notes are on the crystal's structure and ground state.", "Learned potentials relaxed some other structures of this formula and put them higher, and DFT didn't calculate them, so one may still be lower.", "Without spin–orbit coupling, a narrow gap in r²SCAN of a compound of Sb, Te, Hg or Tl can be too wide as well as too narrow."]}, "run_times": {"this_property": ["r²SCAN single point with band energies, 6 runs (24 atoms, 48 k-points): from 13 s (bands at 36 k-points) to 54 s (bands at 320 k-points) on 16 vCPUs (AMD EPYC), summing to 3.8 min.", "r²SCAN single point with band energies (24 atoms, 48 k-points, bands at 1 k-point): 20 s on 4 vCPUs (AMD EPYC).", "BoltzTraP2, band interpolation and Boltzmann transport (24 atoms, 10 bands, 691 irreducible k-points): 13 s on 4 vCPUs (Intel Xeon).", "Together these used 62 vCPU-minutes."]}}